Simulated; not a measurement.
{"formula": "Ag3AsS4", "space_group": "Pmn2_1", "property": "a calculation that gave no result", "of": {"calculation": "the vibrations' shifts with pressure"}, "method": {"name": "the vibrations' shifts with pressure, for the crystal as relaxed in r²SCAN", "program": "dft"}, "notes": ["The remaining notes are on the crystal's structure and ground state.", "r²SCAN puts Cu's and Ag's filled d levels too high, so such a compound's gap is typically 0.6 to 1.1 eV too narrow, and can close."], "structure": {"cell": {"a": 7.817, "b": 6.987, "c": 6.615}, "sites": [["Ag", "2a", 0, 0.1495, 0], ["Ag", "4b", 0.2327, 0.3096, 0.46], ["As", "2a", 0, 0.8143, 0.4792], ["S", "2a", 0, 0.1029, 0.6101], ["S", "2a", 0, 0.8132, 0.1485], ["S", "4b", 0.2294, 0.6592, 0.5839]], "relaxed_in": "r²SCAN", "starting_structure": "a measured one from the Crystallography Open Database"}, "ground_state": {"method": "r²SCAN", "program": "dft", "energy_above_hull_meV_per_atom": 0, "magnetic_order": "none"}, "notes_on_the_results": {"notes": ["No shifts with pressure are given, since the structure rearranges, with atoms moving by up to 0.12 Å."]}, "run_times": {"this_calculation": ["r²SCAN relaxation in a fixed cell, 8 runs (16 atoms, 120 k-points): from 18 s (1 step) to 50 s (5 steps) on 16 vCPUs (AMD EPYC), summing to 5.1 min."]}}